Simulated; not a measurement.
{"formula": "BaLaS2", "space_group": "R-3m", "property": "plasma frequency and Fermi velocity", "method": {"name": "r²SCAN+rVV10", "program": "The DFT code and BoltzTraP2 26.3.1", "known_error": "In our tests on 28 metals, its plasma frequencies missed the measured ones by 13% in the median and were mostly too high, most of all in the magnets Fe and FeSn, at 1.7 and 2.6 times the measured."}, "notes": ["BoltzTraP2 interpolated the bands from 512 irreducible k-points. The sums over the Fermi surface are at 300 K, without spin–orbit coupling. The plasma frequency is Drude's, unscreened. All electrons are taken to have one mean free path λ, which isn't calculated. Correlations that make electrons heavier are left out."], "values": {"plasma_frequency_eV": 4.05, "rms_fermi_velocity_1e5_m_per_s": 6.6, "resistivity_times_mean_free_path_1e-16_ohm_m2": 20.5, "lowest_plasma_frequency_eV": 3.98, "highest_plasma_frequency_eV": 4.18, "resistivity_times_mean_free_path_along_best_axis_1e-16_ohm_m2": 19.5, "resistivity_times_mean_free_path_along_worst_axis_1e-16_ohm_m2": 21.1}, "structure": {"cell": {"a": 4.273, "c": 21.493}, "sites": [["Ba", "3a", 0, 0, 0], ["La", "3b", 0, 0, 0.5], ["S", "6c", 0, 0, 0.242]], "relaxed_in": "r²SCAN+rVV10", "starting_structure": "a calculated one from the Alexandria database"}, "ground_state": {"method": "r²SCAN+rVV10", "program": "dft", "energy_above_hull_meV_per_atom": 27, "magnetic_order": "none"}, "notes_on_the_results": {"notes": ["The plasma frequency is 3.98 eV in the ab plane and 4.18 along c, with a root mean square of 4.05. On their own k-mesh, these sums have 0.41 states per eV and atom at the Fermi level.", "The resistivity times λ is 21.1 × 10⁻¹⁶ Ω m² in the ab plane and 19.5 along c, with a harmonic mean of 20.5."]}, "run_times": {"this_property": ["r²SCAN+rVV10 single point with band energies, 2 runs (4 atoms, 500 k-points): 9 s (bands at 98 k-points) and 11 s (bands at 208 k-points) on 4 vCPUs (AMD EPYC).", "r²SCAN+rVV10 single point with band energies, 3 runs (4 atoms, 500 k-points): from 6 s (bands at 320 k-points) to 7 s (bands at 512 k-points) on 16 vCPUs (AMD EPYC), summing to 19 s.", "BoltzTraP2, band interpolation and Boltzmann transport, 3 runs (4 atoms, 2 bands): from 6 s (98 irreducible k-points) to 7 s (512 irreducible k-points) on 4 vCPUs (AMD EPYC), summing to 20 s.", "Together these used 7.7 vCPU-minutes."]}}